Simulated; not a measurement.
{"guest": "B", "face": "CsCl-type RuSi(110)", "about": "B on the face and between the atoms under it. That bears on whether it gathers at the face of a growing film of RuSi, or is buried in it. The face was cut from the crystal with a = 2.93 Å, with Ru and Si outermost.", "coverage": "1 B atom in the cell, or 1.4 on each nm²", "method": "Plane-wave PAW DFT in VASP 6.6.1, with its usual datasets at 450 eV. rev-vdW-DF2 made the structures, from the proposals of the learned potential PET-MAD. RPBE, BEEF-vdW and r²SCAN+rVV10 are single points on those, with all lengths scaled to each one's own lattice. The face is an ideal one, in a small cell with no other defect, and energies are electronic unless they say otherwise. The slab is Ru36Si36, 10.4 Å thick with its lowest 24 atoms held, in a cell of 0.73 nm² by 23.9 Å. Its k-mesh is 3×3 for structures and 4×4 shifted for energies, which are extrapolated from a Gaussian smearing of 0.2 eV, and have a dipole correction. The slab's runs have no spin, and each state was tested for a magnet from one start in rev-vdW-DF2. Against rev-vdW-DF2's, lengths are +0.6% in RPBE, +0.3% in BEEF-vdW, -0.6% in r²SCAN+rVV10. A depth is measured from the surface that a ball of radius 4 Å traces as it rolls over the film's nuclei. An atom is on the face where that is negative, shallow down to 2.15 Å, and deep from there to 4.3 Å.", "search": "PET-MAD relaxed 123 starts of the atom, on the face and under it, and found 8 minima that leave the other atoms on their sites. DFT relaxed the lowest few of each zone, and also started in up to three shallow holes where PET-MAD has no minimum. A zone's state is the lowest that ended there. Any structure in which whole planes of the film had slid was set aside, even if lower, since these values are for the unfaulted film. PET-MAD then tried 0 bands between near minima, and 0 pushes of the atom. A top is the highest saddle that DFT converged on the lowest route that was found between two states, and was followed down on both sides. A route may begin at any site on the face whose depth is less than −0.8 Å, since moves along the face are taken to be easier. A lower state or route may exist, and a hop this near the face needn't have the bulk's barrier. Last, as a test, each buried state with a film atom over 0.6 Å off its clean site was shaken at random, by about 0.08 Å an atom, and relaxed again. One such shake can miss an unstable state.", "known_errors": ["Our check against measurements, mostly quoted ones, had only lone atoms in pure metals, with no halogen and only two on a lattice site. It added the interstitials' zero-point energies. For the deepest H's energy against the enthalpy of solution in the bulk, in 14 cases (H), rev-vdW-DF2 was off by a mean 0.11 eV (24% of their mean size), and by 21% in the changes between them, which met our mark. The first figure is 42% in RPBE, 52% in BEEF-vdW and 23% in r²SCAN+rVV10. For the face's state against the deepest, beside the enthalpy of segregation, in 15 cases (C, S, Si and H), rev-vdW-DF2 was off by a mean 0.29 eV (23% of their mean size), and by 56% in the changes between them, which missed our mark. The first figure is 25% in RPBE, 25% in BEEF-vdW and 30% in r²SCAN+rVV10. Those on a lattice site were off by 0.70 eV (50%) and 0.75 eV (79%), against measurements that we had marked beforehand as weak.", "For the barriers against measured ones, most of which are of diffusion in the bulk and were set beside the inner hop's, in 15 cases (C, H, N and O), rev-vdW-DF2 was off by a mean 0.24 eV (18% of their mean size), and by 34% in the changes between them, which missed our mark. The first figure is 17% in RPBE, 19% in BEEF-vdW and 19% in r²SCAN+rVV10.", "In random samples, the differences between a case's states and tops moved by a mean 0.01 eV (1% of their mean size) and at most 0.10 eV, in 174 cases, with two more k-points each way in rev-vdW-DF2. Lone atoms' formation energies then moved by a mean 0.01 eV (1% of their mean size) and at most 0.14 eV, in 171 cases. The Bader charges' grid wasn't tested.", "Our DFT code, a second code with its own datasets, differed on the energies between states and tops by a mean 0.02 eV (1% of their mean size) and at most 0.14 eV, in 122 cases, and in r²SCAN+rVV10 by a mean 0.02 eV (1% of their mean size) and at most 0.15 eV, in 122 cases. It didn't repeat the formation energies.", "On lattice sites, a larger slab moved those differences in rev-vdW-DF2 by a mean 0.11 eV (13% of their mean size) and at most 0.53 eV, in 18 cases, and the formation energies by a mean 0.09 eV (5% of their mean size) and at most 0.59 eV, in 20 cases.", "Between the atoms, a larger slab moved those differences in rev-vdW-DF2 by a mean 0.08 eV (4% of their mean size) and at most 0.37 eV, in 9 cases, and the formation energies by a mean 0.05 eV (4% of their mean size) and at most 0.20 eV, in 9 cases.", "With three times the starts, on the same potential, 1 of 119 states and 1 of 15 tops were new or over 0.05 eV lower."], "states": {"on the face": {"formation_energy_eV": {"from": "BH3 less 3/2 H2, in the gas", "rev-vdW-DF2": -0.1, "RPBE": 0.14, "BEEF-vdW": 0.13, "r²SCAN+rVV10": 0.06, "range": "0.24 eV, 223% of their mean size", "signs": "differ"}, "in_rev-vdW-DF2": {"depth_Å": -0.39, "height_over_the_clean_face's_outermost_atoms_Å": 0.14, "nearest_neighbours_Å": {"Si": [1.93, 1.93], "Ru": [2.13, 2.13, 2.34]}, "bader_charge_e": -1.11, "largest_move_of_a_film_atom_Å": 0.53, "strain_energy_of_the_film_without_its_guests_on_the_structures_mesh_eV": 0.87, "wavenumbers_cm-1": "247 547 836", "it_and_its_neighbours_Å": "B 0.00 0.00 0.14; Si 0.65 -1.82 0.24; Si -0.66 1.82 0.24; Ru 1.99 0.69 -0.17; Ru -1.99 -0.69 -0.17; Ru 0.00 0.00 -2.21"}}, "shallow": {"formation_energy_eV": {"from": "BH3 less 3/2 H2, in the gas", "rev-vdW-DF2": 0.06, "RPBE": 0.33, "BEEF-vdW": 0.32, "r²SCAN+rVV10": 0.25, "range": "0.27 eV, 113% of their mean size", "signs": "agree"}, "energy_over_that_on_the_face_eV": {"rev-vdW-DF2": 0.16, "RPBE": 0.19, "BEEF-vdW": 0.19, "r²SCAN+rVV10": 0.19, "range": "0.03 eV, 16% of their mean size", "signs": "agree"}, "in_rev-vdW-DF2": {"depth_Å": 0.09, "height_over_the_clean_face's_outermost_atoms_Å": -0.18, "nearest_neighbours_Å": {"Si": [2.02, 2.28], "Ru": [2.06, 2.19, 2.3, 2.41]}, "bader_charge_e": -0.46, "largest_move_of_a_film_atom_Å": 1.29, "strain_energy_of_the_film_without_its_guests_on_the_structures_mesh_eV": 1.9, "wavenumbers_cm-1": "210 445 684", "it_and_its_neighbours_Å": "B 0.00 0.00 -0.18; Si -1.29 1.04 0.97; Ru 2.05 -0.21 -0.20; Ru -0.07 -0.78 -2.22; Si 0.45 -2.22 0.06; Ru -1.91 -1.29 -0.13; Ru 0.67 2.31 -0.12"}}, "deep": {"formation_energy_eV": {"from": "BH3 less 3/2 H2, in the gas", "rev-vdW-DF2": 0.6, "RPBE": 0.88, "BEEF-vdW": 0.85, "r²SCAN+rVV10": 1.07, "range": "0.47 eV, 55% of their mean size", "signs": "agree"}, "energy_over_that_on_the_face_eV": {"rev-vdW-DF2": 0.7, "RPBE": 0.74, "BEEF-vdW": 0.72, "r²SCAN+rVV10": 1.01, "range": "0.31 eV, 39% of their mean size", "signs": "agree"}, "in_rev-vdW-DF2": {"depth_Å": 2.86, "height_over_the_clean_face's_outermost_atoms_Å": -3.11, "nearest_neighbours_Å": {"Si": [1.9, 1.9], "Ru": [2.13, 2.13, 2.14, 2.14]}, "bader_charge_e": -1.19, "largest_move_of_a_film_atom_Å": 0.51, "strain_energy_of_the_film_without_its_guests_on_the_structures_mesh_eV": 1.62, "wavenumbers_cm-1": "593 602 880", "it_and_its_neighbours_Å": "B 0.00 0.00 -3.11; Si 1.27 0.45 -4.44; Si -1.21 -0.43 -1.71; Ru 0.53 1.80 -2.10; Ru 1.55 -1.06 -2.10; Ru -0.44 -1.76 -4.25; Ru -1.45 1.09 -4.25"}}}, "barriers": {"rates": "By transition-state theory for one atom, at kT/h over the highest in free energy of the top and the two states, with no tunnelling or count of equivalent paths. Only that atom vibrates, harmonically and as in rev-vdW-DF2, with modes under 50 cm⁻¹ raised to that. At a top it has the two modes across its own motion.", "°C": [200, 300, 400], "from the face to the shallow state": {"route": "PET-MAD had no route, so DFT searched from the straight line between the buried state and a near site on the face.", "inward": {"barrier_eV": {"rev-vdW-DF2": 0.18, "RPBE": 0.21, "BEEF-vdW": 0.21, "r²SCAN+rVV10": 0.2, "range": "0.03 eV, 15% of their mean size"}, "rev-vdW-DF2_zero_point_change_to_the_top_eV": -0.03, "rev-vdW-DF2_prefactor_at_300_°C_per_s": "7.0e+12", "log10_rate_constant_per_s": {"rev-vdW-DF2": [11.2, 11.5, 11.8], "RPBE": [11.0, 11.3, 11.6], "BEEF-vdW": [10.9, 11.3, 11.5], "r²SCAN+rVV10": [11.0, 11.4, 11.6], "range": [0.3, 0.2, 0.3]}}, "outward": {"barrier_eV": {"rev-vdW-DF2": 0.03, "RPBE": 0.02, "BEEF-vdW": 0.03, "r²SCAN+rVV10": 0.01, "range": "0.02 eV, of values near zero"}, "rev-vdW-DF2_zero_point_change_to_the_top_eV": -0.02, "rev-vdW-DF2_prefactor_at_300_°C_per_s": "5.2e+12", "log10_rate_constant_per_s": {"rev-vdW-DF2": [12.6, 12.6, 12.7], "RPBE": [12.7, 12.7, 12.7], "BEEF-vdW": [12.6, 12.6, 12.7], "r²SCAN+rVV10": [12.8, 12.8, 12.8], "range": [0.2, 0.2, 0.1]}}, "top_in_rev-vdW-DF2": {"depth_Å": -0.06, "height_over_the_clean_face's_outermost_atoms_Å": -0.07, "nearest_neighbours_Å": {"Si": [2.03, 2.15], "Ru": [2.03, 2.18, 2.23]}, "bader_charge_e": -0.54, "largest_move_of_a_film_atom_Å": 1.2, "strain_energy_of_the_film_without_its_guests_on_the_structures_mesh_eV": 1.61, "wavenumbers_cm-1": "390 695", "it_and_its_neighbours_Å": "B 0.00 0.00 -0.07; Si -1.19 1.33 0.89; Ru 2.03 0.05 -0.20; Si 0.48 -2.09 0.10; Ru -1.90 -1.06 -0.13; Ru -0.06 -0.51 -2.24"}, "minima_on_its_two_sides_in_rev-vdW-DF2": {"outer": {"is": "on the face", "depth_Å": -0.34, "eV_against_the_top_on_the_structures_mesh": -0.21}, "inner": {"is": "shallow", "depth_Å": 0.09, "eV_against_the_top_on_the_structures_mesh": -0.02}}}, "from the shallow state to the deep state": {"route": "PET-MAD had no route, so DFT searched from the straight line between the two states.", "inward": {"barrier_eV": {"rev-vdW-DF2": 2.76, "RPBE": 2.77, "BEEF-vdW": 2.77, "r²SCAN+rVV10": 3.25, "range": "0.49 eV, 17% of their mean size"}, "rev-vdW-DF2_zero_point_change_to_the_top_eV": 0.01, "rev-vdW-DF2_prefactor_at_300_°C_per_s": "3.8e+12", "log10_rate_constant_per_s": {"rev-vdW-DF2": [-16.9, -11.8, -8.2], "RPBE": [-17.0, -11.9, -8.2], "BEEF-vdW": [-17.0, -11.8, -8.2], "r²SCAN+rVV10": [-22.2, -16.1, -11.9], "range": [5.3, 4.3, 3.7]}}, "outward": {"barrier_eV": {"rev-vdW-DF2": 2.22, "RPBE": 2.21, "BEEF-vdW": 2.24, "r²SCAN+rVV10": 2.43, "range": "0.22 eV, 10% of their mean size"}, "rev-vdW-DF2_zero_point_change_to_the_top_eV": -0.03, "rev-vdW-DF2_prefactor_at_300_°C_per_s": "9.1e+12", "log10_rate_constant_per_s": {"rev-vdW-DF2": [-10.4, -6.2, -3.4], "RPBE": [-10.3, -6.2, -3.3], "BEEF-vdW": [-10.5, -6.4, -3.5], "r²SCAN+rVV10": [-12.6, -8.1, -5.0], "range": [2.3, 1.9, 1.7]}}, "top_in_rev-vdW-DF2": {"depth_Å": 1.82, "height_over_the_clean_face's_outermost_atoms_Å": -2.06, "nearest_neighbours_Å": {"Si": [1.81], "Ru": [1.94, 1.98]}, "bader_charge_e": -0.44, "largest_move_of_a_film_atom_Å": 0.85, "strain_energy_of_the_film_without_its_guests_on_the_structures_mesh_eV": 2.44, "wavenumbers_cm-1": "623 901", "it_and_its_neighbours_Å": "B 0.00 0.00 -2.06; Si -1.71 -0.49 -1.70; Ru 1.61 -1.08 -2.20; Ru 0.49 1.91 -2.17"}, "minima_on_its_two_sides_in_rev-vdW-DF2": {"outer": {"is": "shallow", "depth_Å": 0.62, "eV_against_the_top_on_the_structures_mesh": -2.59}, "inner": {"is": "deep", "depth_Å": 2.86, "eV_against_the_top_on_the_structures_mesh": -2.21}}}}, "notes_on_the_results": {"doubts": ["The shallow state has one of the film's atoms 1.3 Å off its site, so its energy includes that rearrangement."]}, "run_times": ["rev-vdW-DF2 single points on a crystal at several volumes in VASP (2 atoms): 370 s on 16 vCPUs (AMD EPYC).", "RPBE single points on a crystal at several volumes in VASP (2 atoms): 31 s on 16 vCPUs (AMD EPYC).", "BEEF-vdW single points on a crystal at several volumes in VASP (2 atoms): 431 s on 16 vCPUs (AMD EPYC).", "r²SCAN+rVV10 single points on a crystal at several volumes in VASP (2 atoms): 89 s on 16 vCPUs (AMD EPYC).", "a search with the learned potential PET-MAD, 4 runs (72 to 73 atoms): 35 to 156 s each on 16 vCPUs (AMD EPYC, Intel Xeon).", "rev-vdW-DF2 relaxation of a slab in VASP, with the learned potential PET-MAD choosing the steps, 11 runs (72 to 73 atoms): 569 to 1,791 s each on 16 vCPUs (AMD EPYC, Intel Xeon).", "rev-vdW-DF2 single point on a slab in VASP, with Bader's charges by critic2, 6 runs (72 to 73 atoms): 615 to 657 s each on 16 vCPUs (AMD EPYC, Intel Xeon).", "RPBE, BEEF-vdW and r²SCAN+rVV10 single points on a slab in VASP, 5 runs (72 to 73 atoms): 2,322 to 4,196 s each on 16 vCPUs (AMD EPYC, Intel Xeon).", "rev-vdW-DF2 test for spin in VASP (72 atoms): 4,299 s on 16 vCPUs (AMD EPYC).", "rev-vdW-DF2 test for spin, force constants of a guest, and single point without it in VASP, 5 runs (73 atoms): 2,095 to 3,579 s each on 16 vCPUs (AMD EPYC, Intel Xeon).", "RPBE, BEEF-vdW and r²SCAN+rVV10 single points on a slab in VASP (73 atoms): 2,762 s on 32 vCPUs (Intel Xeon).", "rev-vdW-DF2 band between two minima in VASP, with the learned potential PET-MAD choosing the steps, 2 runs (73 atoms): 4,031 to 12,386 s each on 32 vCPUs (AMD EPYC).", "rev-vdW-DF2 relaxation of a molecule, and its single points in four functionals, in VASP, 2 runs (2 to 4 atoms): 132 to 462 s each on 16 vCPUs (AMD EPYC)."]}